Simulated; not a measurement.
{"formula": "GaIrO4", "space_group": "P2_1/c", "property": "relaxed structure and formation energy", "method": {"name": "r²SCAN", "program": "Our DFT code, and our DFT code for spin–orbit coupling, in r²SCAN's locally collinear form", "known_error": "On oxides and halides in our tests, it missed measured formation enthalpies by 0.07 eV per atom and volumes by 1% on average. Its competing phases and elements may have used one too. Put on one zero, their energies agreed within 0.13 meV per atom in nine of ten, but about one magnetic run in fifty ended in another state."}, "notes": ["A learned potential took the relaxation's first steps, and DFT finished it. No distortion of lower symmetry was looked for, except any that an order of spins or orbitals brings, so the crystal may be unstable against one.", "The hull is built from a list of measured and predicted phases of these elements, in the same method. Most of those were relaxed by a learned potential and then loosely by DFT, which in a few left the potential's cell as it was.", "In our tests the cohesive energies of 22 transition metals missed by 0.4 eV per atom on average, and a compound carries its elements' errors in proportion.", "A label such as O1 counts that element's sites, in the structure's order.", "The formation energy is relative to α-Ga, fcc Ir and O₂ molecules.", "Our list of phases has no other structure of this formula, so none was compared.", "Without a U, r²SCAN can turn an insulating oxide or halide with moments into a metal.", "The magnetic orders were compared without spin–orbit coupling, which is strong on Ir, and can change which is lowest.", "r²SCAN can give a metal moments that are too large, or that the real one lacks, and can choose the wrong order."], "caution": "Some of these results are doubtful; see the notes after them.", "structure": {"cell": {"a": 5.48, "b": 4.499, "c": 5.418, "beta": 111.61}, "sites": [["Ga", "2a", 0, 0, 0], ["Ir", "2d", 0.5, 0, 0.5], ["O", "4e", 0.1542, 0.1889, 0.346], ["O", "4e", 0.3511, 0.6998, 0.6557]], "relaxed_in": "r²SCAN", "before_relaxation": {"source": "a calculated one from the Open Quantum Materials Database", "space_group": "P2_1/c", "cell": {"a": 5.488, "b": 4.524, "c": 5.444, "beta": 111.22}, "sites": [["Ga", "2a", 0, 0, 0], ["Ir", "2d", 0.5, 0, 0.5], ["O", "4e", 0.1525, 0.1875, 0.3466], ["O", "4e", 0.3515, 0.6988, 0.654]]}}, "values": {"formation_energy_eV_per_atom": -1.35, "energy_above_hull_meV_per_atom": 0, "cohesive_energy_eV_per_atom": 4.9, "band_gap_eV": 0.0, "states_at_fermi_level_per_eV_per_atom": 0.09, "unenhanced_sommerfeld_coefficient_mJ_per_K2_per_mol_of_atoms": 0.2, "density_g_per_cm3": 8.72, "volume_Å3_per_atom": 10.35, "magnetic_order": "antiferromagnetic", "kind_of_order_is_decided_in_this_method": true, "net_moment_μB_per_formula_unit": 0.0, "formation_energy_with_spin_orbit_eV_per_atom": -1.367, "band_gap_with_spin_orbit_eV": 0.0, "states_at_fermi_level_with_spin_orbit_per_eV_per_atom": 0.12, "dimensions_of_bonding": 3, "is_polar": false, "nearest_neighbours_Å": {"Ir–O": 1.93, "Ga–O": 1.95}, "neighbours": {"Ga": "6 O (2 at 1.95, 2 at 1.97 and 2 at 2.01 Å) [GaO₆ octahedron, angles 77 to 103°]", "Ir": "6 O (2 at 1.93 and 4 at 1.96 Å) [IrO₆ octahedron, angles 78 to 102°]", "O1": "2 Ga at 1.95 and 1.97 Å and 1 Ir at 1.96 Å", "O2": "2 Ir at 1.93 and 1.96 Å and 1 Ga at 2.01 Å"}, "shortest_distances_of_other_pairs_Å": {"Ga–Ir": 3.06, "Ga–Ga": 3.52, "Ir–Ir": 3.52}, "lowest_mixture_of_other_formulas": [{"formula": "IrO2", "space_group": "P4_2/mnm", "share_of_atoms": 0.5, "formation_energy_eV_per_atom": -0.949, "structure_is_from": "the Materials Project"}, {"formula": "Ga2O3", "space_group": "C2/m", "share_of_atoms": 0.417, "formation_energy_eV_per_atom": -2.087, "structure_is_from": "the Materials Project"}, {"formula": "O2", "space_group": "C2/m", "share_of_atoms": 0.083, "formation_energy_eV_per_atom": -0.028, "structure_is_from": "the Materials Project"}], "energy_above_that_mixture_meV_per_atom": -4}, "notes_on_the_results": {"notes": ["The values with spin–orbit coupling rest on a further run, with no atom moved and the spins started along c. All the others leave it out. In our tests on six compounds, our DFT code and VASP differed by 0.01 eV per atom on average in the coupling's effect on the formation energy. The states vary steeply with energy near the Fermi level, so their average can be far from the density at that level itself.", "The states at the Fermi level are averaged over about 0.1 eV. Its bands overlap so little that this average may be what gives it most of them, so they and the Sommerfeld coefficient are only rough.", "The relaxed crystal is itself among the listed phases, one from OQMD.", "It has no gap, as the valence and conduction bands overlap, by at least 0.10 eV.", "With spin–orbit coupling any gap is at most 0.04 eV.", "By the formula's charges, its Ir has four 5d electrons, and in an octahedron spin–orbit coupling usually leaves such an ion with no moment (J = 0). So the real crystal may well have no moments on Ir, and no order of them. In our tests K₂OsBr₆ and Ba₂YIrO₆ kept their moments even with the coupling, though both are really non-magnetic (Warzanowski et al., doi:10.1103/PhysRevB.108.125120, 2023; and Hammerath et al., arXiv:1707.06027, 2017).", "The run with the coupling was started afresh, and also from larger moments. The starts ended within 0.1 meV per atom of each other, and the first is given. The spins' common axis was held where it started, and another may be lower in energy.", "With spin–orbit coupling, Ir's spin density can point many ways within each atom, and r²SCAN has no unique form for that. The run with it takes the locally collinear form, which follows the spin's direction at each point. The gap and Ir's spin can depend strongly on that choice, and on the code. The projected form, which is our DFT code's default and takes only the spin along one axis, tends to give narrower gaps, and the multicollinear form wider ones. None is known to be the most accurate. We haven't tested this form's energies or densities of states against another code."]}, "run_times": {"relaxation_and_ground_state": ["The learned potential PET-MAD, first guess at the structure, which DFT may not use (12 atoms): 12 s on 4 vCPUs (Intel Xeon).", "Our DFT code, r²SCAN single point, 5 runs (12 atoms): from 10 s (216 k-points, light settings) to 16 s (72 k-points, spin-polarised) on 4 vCPUs (AMD EPYC), summing to 60 s.", "Our DFT code, r²SCAN single point, 12 runs: from 8 s (12 atoms, 216 k-points, spin-polarised, light settings) to 24 s (24 atoms, 360 k-points, spin-polarised) on 16 vCPUs (AMD EPYC), summing to 2.8 min.", "Our DFT code, r²SCAN relaxation, 3 runs: from 10 s (12 atoms, 288 k-points, 6 steps) to 18 s (24 atoms, 144 k-points, spin-polarised, 5 steps) on 16 vCPUs (AMD EPYC), summing to 39 s.", "Our DFT code, r²SCAN single point with band energies, 3 runs (24 atoms, 360 k-points, spin-polarised): from 26 s (bands at 27 k-points) to 51 s (bands at 271 k-points) on 16 vCPUs (AMD EPYC), summing to 1.9 min.", "Our DFT code, r²SCAN single point with band energies (24 atoms, 105 k-points, bands at 13 k-points, with the density of states on a finer mesh, spin-polarised): 4.3 min on 4 vCPUs (Intel Xeon).", "Our DFT code, r²SCAN+SOC single point with band energies, 2 runs (24 atoms, 105 k-points, bands at 13 k-points, with a search for the band edges over many further k-points, with the density of states on a finer mesh): 98 min to 3.5 h each on 4 vCPUs (Intel Xeon).", "Together these used 22 vCPU-hours."]}}